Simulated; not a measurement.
{"title": "A matched pair for the selective deposition of Mo: MoCl₅, with SiMe₃(NMe₂) as the inhibitor, on W₂N(001) and on SiO₂", "precursor": "MoCl₅ [molybdenum pentachloride]", "inhibitor": "SiMe₃(NMe₂) [(dimethylamino)trimethylsilane]", "co-reactant": "H₂ [hydrogen]", "series": ["Selective deposition: MoCl₅ [molybdenum pentachloride], after SiMe₃(NMe₂) [(dimethylamino)trimethylsilane], on two surfaces. The first is each member in turn, and the second is amorphous SiO₂ with 4.1 OH per nm²"], "method": "Plane-wave PAW DFT, on periodic slabs. Learned potentials quenched any glass and proposed the poses and paths, and r²SCAN+rVV10 refined the lowest, so it gives the structures, bond lengths and charges. The other functionals' energies are single points on those structures, with hybrids only where the slab has a gap. A lower pose or path may exist, and only a few sorts of first reaction were searched. On a layer those were up to three sorts at what is left of the surface, and one attack on the inhibitor.", "known_errors": "Such calculations failed our test of whether they predict a measured selectivity. A kinetic rule, which we fixed beforehand, turned their energies into a call of growth on one surface, on the other, or with no selectivity. It was right for 22 of 50 published cases (44%), where always saying “no selectivity” is right for 25. Of the 25 selective cases it got 6 and had 3 backwards, and it called 9 of the other 25 selective. Where all the functionals agreed it was right for 19 of 38. On 24 further cases it got 11, as does that same guess. This tests the slabs, the energies and that rule together, and says nothing of any one energy's accuracy. The simpler comparisons of rates that are given here weren't tested themselves, and neither they nor the methods' agreement should be read as a forecast of whether or where a film grows. Each surface is one small, ideal patch, which is taken to stay as it is. A rate is that of the most reactive site that was found, however scarce, so a face with few such sites can seem as reactive as one with many. Steps, grain boundaries, dirt, later reactions, the precursor's decomposition in the gas and the growth of nuclei are left out, so a ratio of first steps' rates isn't a film's selectivity. This method's transition states missed our check against measurements: r²SCAN+rVV10 put 18 of 19, mostly of small molecules on silicon and metals, lower against the gas than experiments do, and was off by 0.38 eV on average (76% of their mean size, or 3.7 decades in a rate at 250 °C), and rev-vdW-DF2 by 0.30 eV (59%). A second check judged r²SCAN+rVV10's mean errors by pass marks that we fixed beforehand. Its measurements are mostly of small molecules, and its desorptions mostly of weakly bound ones, near 200 K. The 55 free-energy barriers to desorption from metals were 22% off, mostly too high, which passes, but is no better than guessing one value for all (rev-vdW-DF2 was 30% off, mostly too low, and misses). Without Au and Ag r²SCAN+rVV10's error is 32%, which would miss. The 31 on bare oxides and graphite were 18% off, which passes (rev-vdW-DF2 was 29% off, and misses). The 20 prefactors of desorption were 1.5 decades off, mostly too high, which only just passes, but is no better than guessing one value for all. The 16 free-energy barriers to a first reaction on metals were 26% off, mostly too low, which misses (rev-vdW-DF2 was 26% off, mostly too low, and misses). The 14 free-energy barriers to a layer's decomposition on metals were 51% off, mostly too high, which misses, and is no better than guessing one value for all (rev-vdW-DF2 was 50% off, and misses). The worst was four times too high, in a perfect layer that left its fragments no free site, and 3 more layers gave no value. The 10 chances that a precursor reacts at a collision were 4.2 decades off, too high in 8, which misses, and is no better than guessing one value for all (rev-vdW-DF2 was 4.0 decades off, too high in 8, and misses). About half of those references are our estimates from the dose that saturates a face, whereas the calculation is for its best site. The 12 chances that H₂ or CH₄ reacts at a collision with a metal were 1.6 decades off, too high in 12, which passes (rev-vdW-DF2 was 1.0 decades off, too high in 10, and passes). The 43 full layers' densities were 27% off, which misses. On metals the outcome was right for 42 of 43 molecules that react on heating, and 18 of 27 that leave whole, which misses. Another 5 of its slowest cases hadn't ended. No rate was checked for a precursor of Mo, Ru or Hf, on a native oxide, or for any precursor on a layer. The W₂N(001) slab isn't in its lowest form. The values here count from the slab as it was prepared, unless they say otherwise. The SiO₂ slab isn't in its lowest form. The values here count from the slab as it was prepared, unless they say otherwise.", "definitions": "Energies are electronic ones, in eV, with no zero-point term. A binding energy, a top and a reaction energy count from the surface and the molecule apart, and are negative where they lie lower. A reaction's top is its highest saddle, or what stands in for one, and its products may lie higher still. Its barrier is that top above the whole molecule's bound state, as it's given. No barrier was searched between that state and the gas or a path's start, so the desorption barrier is taken as the binding's size. A reaction's values are those of the site where its path was followed, and its product may lie lower at another. A table of the fastest reaction's rates takes each method's own fastest at each temperature. But on a layer each reaction's way in from the gas was followed too, and gives the top where it's the harder step. A layer's loss counts from the intact layer, with any co-reactant apart. It's that of one of the better-held molecules, so a weaker one may go sooner, and the last ones later. A method that has no value for it is given r²SCAN+rVV10's in the fates. Those and the uptakes are a freshly dosed layer's, before any co-reactant. A star marks what is bound to the surface, and ·H a molecule or ligand that has taken up a hydrogen.", "rates": {"about": "Rates are by transition-state theory, from each named method's energies on r²SCAN+rVV10's structures, with a value for each temperature. The spread is the range of the methods' logarithms. rev-vdW-DF2 and optB88-vdW are close kin, so their agreement shows little. Gases are ideal, with their translation, rigid rotation, symmetry number and spin. Calculated vibrations are r²SCAN+rVV10's harmonic ones, of the whole molecule and of the surface's light atoms that it engages. A small imaginary one counts as real, and any under 50 cm⁻¹ is raised to that. Vibrations from the clean face are r²SCAN+rVV10's harmonic ones for the same sort of state without the inhibitor, so they leave out any entropy that crowding takes. Estimated vibrations come from a rule of ours, which turns a gas's rigid motions into soft vibrations and is fitted to calculated ones, so their prefactors are only typical ones. On 919 calculated states, most of them outside that fit, it misses the free energy's thermal part by 12% on average (about 13-fold in a rate at 280 °C), and by far more with bulky ligands, so it's shifted to match a like calculated state where there is one. Every site is taken to cover 0.2 nm², to match the calculated one, to ignore its neighbours and to trap each molecule that strikes it while it's empty. Desorption follows from that by detailed balance. “At once” marks a constant over kT/h, about 10¹³ s⁻¹, where this theory fails and no spread is given. A reaction's rate is how fast an unreacted site is converted for good, if that were its only reaction. A product can fall back until its by-product leaves, or until a further step uses it up, which is assumed to take a second. Only the time that a site spends unreacted is counted, so a rate can exceed that step's. A reaction with no barrier, whose product lies below the bound molecule, is taken straight from the gas, with no wait as that molecule, so its rate is an upper limit. A layer's group that leaves as a molecule counts as lost only once it's in the gas. An H atom that splits off an arriving molecule on a metal is assumed not to return. The rate includes the wait for a molecule, so it can't exceed the collisions, and methods that all reach that limit may still differ on the barrier. Tunnelling, other conformers and a weakly bound molecule's free gliding are left out, so the spread isn't the whole error. These are single steps on an ideal face, and not rates of growth.", "celsius": [250, 400, 550], "pressures_Pa": {"precursor": 10, "inhibitor": 100, "co-reactant": 100}}, "surfaces": {"W₂N(001)": {"is": "bare tetragonal W₂N(001), of the β-Mo₂N type", "note": "This ordered crystal is a model of the cubic phase, whose N atoms are disordered.", "work_function_eV": {"r²SCAN+rVV10": 3.89}}, "SiO₂": {"is": "amorphous SiO₂ with 4.1 OH per nm²", "note": "This is one patch of 1.5 nm² of one glass, whose sites differ from each other and from other patches'. It has strained small rings, and hollows about 5 Å deep.", "slab's_band_edges_from_the_vacuum_eV": {"r²SCAN+rVV10": {"highest_filled": -8.15, "lowest_empty": -1.93}, "HSE06-D3(BJ)": {"highest_filled": -9.09, "lowest_empty": -1.75}}}}, "precursor_on_the_clean_surfaces": {"W₂N(001)": {"cell": "1.46 nm², 96 atoms before the gas, 3×3 k-points and 510 eV", "whole_molecule": {"held_by": "4 bonds between its Cl and the face's W", "shortest_distances_Å": {"its Cl to the face's W": 2.41}, "its_most_stretched_bond": "Mo–Cl, by 11%", "bader_charge_of_the_bound_molecule_e": -1.58, "binding_energy_eV": {"r²SCAN+rVV10": -8.21, "rev-vdW-DF2": -7.15, "optB88-vdW": -7.12, "spread": "1.09 eV (13%)"}, "vibrations": "calculated", "desorption": {"log10_prefactor_per_second_at_400_C": 19.4, "log10_rate_constant_per_second": {"r²SCAN+rVV10": [-58.4, -41.0, -30.0], "rev-vdW-DF2": [-48.2, -33.1, -23.6], "optB88-vdW": [-47.9, -32.8, -23.4], "spread": [10.5, 8.2, 6.6]}}}, "fastest_reaction_by_r²SCAN+rVV10_at_400_C": {"equation": "MoCl₅ → MoCl₃* + Cl* + Cl*, in which further bonds part too", "doubts": ["Some of these results are doubtful; see the notes after them."], "sort": "scission of its Mo–Cl bond", "lengths_at_its_top_Å": {"Mo–Cl, parting": 3.08}, "bader_charge_of_the_gas's_atoms_at_its_end_e": -2.05, "barrier_eV": {"r²SCAN+rVV10": 0.39, "rev-vdW-DF2": 0.38, "optB88-vdW": 0.38, "spread": "0.01 eV (3%)"}, "top_eV": {"r²SCAN+rVV10": -7.82, "rev-vdW-DF2": -6.77, "optB88-vdW": -6.74, "spread": "1.08 eV (14%)"}, "reaction_energy_eV": {"r²SCAN+rVV10": -8.47, "rev-vdW-DF2": -7.48, "optB88-vdW": -7.43, "spread": "1.04 eV (12%)"}, "vibrations": "calculated", "log10_prefactor_per_second_at_400_C": 13.0, "notes_on_the_results": {"doubts": ["By r²SCAN+rVV10 at 400 °C its product mostly falls back, so its rate rests on the assumed further step, and would be higher if that is quicker, as when its parts move apart on the metal or one of them desorbs.", "Bonds other than its own changed too, and the energies include that.", "Its reaction energy is that of a lower form of the product, to which no way was calculated."]}}, "log10_rate_of_the_fastest_reaction_per_site_per_second": {"r²SCAN+rVV10": [3.1, 2.6, 2.2], "rev-vdW-DF2": [3.6, 3.0, 2.6], "optB88-vdW": [3.6, 3.0, 2.6], "spread": [0.5, 0.4, 0.4]}, "other_reactions": [{"equation": "MoCl₅ → MoCl₄* + Cl*", "doubts": ["Some of these results are doubtful; see the notes after them."], "r²SCAN+rVV10": {"reaction_energy_eV": -8.01}, "notes_on_the_results": {"doubts": ["No barrier was found.", "At 400 °C its product mostly falls back.", "Its reaction energy is that of a lower form of the product, to which no way was calculated."]}}]}, "SiO₂": {"cell": "1.45 nm², 101 atoms before the gas, 1×1 k-points and 540 eV", "whole_molecule": {"held_by": "1 bond between its Mo and the face's O and 1 hydrogen bond between its Cl and the face's H", "shortest_distances_Å": {"its Mo to the face's O": 2.28, "its Cl to the face's H": 2.11}, "bader_charge_of_the_bound_molecule_e": -0.04, "binding_energy_eV": {"r²SCAN+rVV10": -1.08, "rev-vdW-DF2": -0.9, "optB88-vdW": -1.18, "HSE06-D3(BJ)": -1.15, "spread": "0.28 eV (26%)"}, "vibrations": "calculated", "desorption": {"log10_prefactor_per_second_at_400_C": 17.6, "log10_rate_constant_per_second": {"r²SCAN+rVV10": [8.3, 11.7], "rev-vdW-DF2": [10.0, 11.7, 12.8], "optB88-vdW": [7.4, 9.7, 11.1], "HSE06-D3(BJ)": [7.6, 9.9, 11.3]}}}, "fastest_reaction_by_r²SCAN+rVV10_at_400_C": {"equation": "O–H* + MoCl₅ → O–MoCl₄* + HCl", "doubts": ["Some of these results are doubtful; see the notes after them."], "sort": "exchange of its Cl with the face's O–H", "lengths_at_its_top_Å": {"O–H, parting": 1.83, "H–Cl, forming": 1.31, "Mo–O, forming": 1.96}, "barrier_eV": {"r²SCAN+rVV10": 0.66, "rev-vdW-DF2": 0.6, "optB88-vdW": 0.56, "HSE06-D3(BJ)": 0.64, "spread": "0.10 eV (15%)"}, "top_eV": {"r²SCAN+rVV10": -0.41, "rev-vdW-DF2": -0.31, "optB88-vdW": -0.62, "HSE06-D3(BJ)": -0.51, "spread": "0.31 eV (76%)"}, "reaction_energy_with_the_by_product_in_the_gas_eV": {"r²SCAN+rVV10": -0.2, "rev-vdW-DF2": -0.15, "optB88-vdW": -0.4, "HSE06-D3(BJ)": -0.35, "spread": "0.25 eV (125%)"}, "the_same_with_the_product_settled_to_a_lower_form_which_the_rates_do_not_use_eV": {"r²SCAN+rVV10": -0.67, "rev-vdW-DF2": -0.5, "optB88-vdW": -0.65, "HSE06-D3(BJ)": -0.72, "spread": "0.22 eV (33%)"}, "desorption_barrier_of_the_by_product_eV": {"r²SCAN+rVV10": 0.34, "rev-vdW-DF2": 0.31, "optB88-vdW": 0.4, "HSE06-D3(BJ)": 0.37, "spread": "0.09 eV (26%)"}, "vibrations": "calculated", "log10_prefactor_per_second_at_400_C": 13.3, "notes_on_the_results": {"doubts": ["Another proposed path, which might be lower, came to nothing in DFT."]}}, "log10_rate_of_the_fastest_reaction_per_site_per_second": {"r²SCAN+rVV10": [3.1, 2.3, 1.8], "rev-vdW-DF2": [2.2, 1.6, 1.2], "optB88-vdW": [3.7, 3.1], "HSE06-D3(BJ)": [3.8, 3.0, 2.4]}, "other_reactions": [{"equation": "MoCl₅ → MoCl₄* + Cl*", "no_result": "DFT followed it, but its top, its product or its rate was unsound, so its values are left out. As calculated it wasn't clearly faster than those that are given, though it might be."}]}}, "inhibitor_on_the_clean_surfaces": {"W₂N(001)": {"cell": "1.46 nm², 96 atoms before the gas, 3×3 k-points and 510 eV", "whole_molecule": {"held_by": "1 bond between its N and the face's W", "shortest_distances_Å": {"its N to the face's W": 2.36}, "its_most_stretched_bond": "Si–N, by 5%", "bader_charge_of_the_bound_molecule_e": -0.07, "binding_energy_eV": {"r²SCAN+rVV10": -1.76, "rev-vdW-DF2": -1.43, "optB88-vdW": -1.49, "spread": "0.33 eV (19%)"}, "vibrations": "calculated", "desorption": {"log10_prefactor_per_second_at_400_C": 19.6, "log10_rate_constant_per_second": {"r²SCAN+rVV10": [3.6, 7.2, 9.5], "rev-vdW-DF2": [6.8, 9.7, 11.5], "optB88-vdW": [6.2, 9.2, 11.1], "spread": [3.2, 2.5, 2.0]}}}, "fastest_reaction_by_r²SCAN+rVV10_at_400_C": {"equation": "SiMe₃(NMe₂) → C₅H₁₄NSi* + H*, by C–H scission, on the face's metal atoms", "doubts": ["Some of these results are doubtful; see the notes after them."], "sort": "scission of one of its C–H bonds on the face's metal atoms", "lengths_at_its_top_Å": {"C–H, parting": 1.41}, "bader_charge_of_the_gas's_atoms_at_its_end_e": -0.94, "barrier_eV": {"r²SCAN+rVV10": 0.46, "rev-vdW-DF2": 0.53, "optB88-vdW": 0.61, "spread": "0.15 eV (33%)"}, "top_eV": {"r²SCAN+rVV10": -1.3, "rev-vdW-DF2": -0.89, "optB88-vdW": -0.89, "spread": "0.41 eV (32%)"}, "vibrations": "calculated", "log10_prefactor_per_second_at_400_C": 12.3, "notes_on_the_results": {"doubts": ["Its reaction energy is that of a lower form of the product, to which no way was calculated."]}}, "log10_rate_of_the_fastest_reaction_per_site_per_second": {"r²SCAN+rVV10": [5.3, 5.3, 5.2], "rev-vdW-DF2": [5.3, 4.6, 3.5], "optB88-vdW": [5.3, 4.6, 3.4], "spread": [0.0, 0.7, 1.8]}, "other_reactions": [{"equation": "SiMe₃(NMe₂) → SiMe₃* + NMe₂*", "doubts": ["Some of these results are doubtful; see the notes after them."], "notes_on_the_results": {"doubts": ["At 400 °C its product mostly falls back.", "Another proposed path, which might be lower, came to nothing in DFT."]}}]}, "SiO₂": {"cell": "1.45 nm², 101 atoms before the gas, 1×1 k-points and 540 eV", "whole_molecule": {"held_by": "1 hydrogen bond between its N and the face's H", "shortest_distances_Å": {"its N to the face's H": 1.61}, "its_most_stretched_bond": "Si–N, by 3%", "bader_charge_of_the_bound_molecule_e": 0.12, "binding_energy_eV": {"r²SCAN+rVV10": -1.08, "rev-vdW-DF2": -1.06, "optB88-vdW": -1.3, "HSE06-D3(BJ)": -1.18, "ωB97M-V": -1.06, "spread": "0.24 eV (22%)"}, "vibrations": "calculated", "desorption": {"log10_prefactor_per_second_at_400_C": 18.2, "log10_rate_constant_per_second": {"r²SCAN+rVV10": [8.8, 10.9, 12.2], "rev-vdW-DF2": [9.0, 11.1, 12.4], "optB88-vdW": [6.7, 9.3, 10.9], "HSE06-D3(BJ)": [7.9, 10.2, 11.7], "ωB97M-V": [9.1, 11.1, 12.4], "spread": [2.4, 1.8, 1.5]}}}, "fastest_reaction_by_r²SCAN+rVV10_at_400_C": {"equation": "O–H* + SiMe₃(NMe₂) → O–SiMe₃* + HNMe₂", "doubts": ["Some of these results are doubtful; see the notes after them."], "sort": "exchange of its NMe₂ with the face's O–H", "lengths_at_its_top_Å": {"O–H, parting": 2.16, "H–N, forming": 1.02, "Si–O, forming": 1.93}, "barrier_eV": {"r²SCAN+rVV10": 0.45, "rev-vdW-DF2": 0.48, "optB88-vdW": 0.43, "HSE06-D3(BJ)": 0.54, "ωB97M-V": 0.38, "spread": "0.16 eV (36%)"}, "top_eV": {"r²SCAN+rVV10": -0.64, "rev-vdW-DF2": -0.59, "optB88-vdW": -0.87, "HSE06-D3(BJ)": -0.64, "ωB97M-V": -0.68, "spread": "0.28 eV (44%)"}, "reaction_energy_with_the_by_product_in_the_gas_eV": {"r²SCAN+rVV10": -0.99, "rev-vdW-DF2": -0.92, "optB88-vdW": -1.02, "HSE06-D3(BJ)": -1.01, "ωB97M-V": -1.0, "spread": "0.10 eV (10%)"}, "desorption_barrier_of_the_by_product_eV": {"r²SCAN+rVV10": 0.51, "rev-vdW-DF2": 0.47, "optB88-vdW": 0.66, "HSE06-D3(BJ)": 0.54, "ωB97M-V": 0.54, "spread": "0.19 eV (37%)"}, "vibrations": "calculated", "log10_prefactor_per_second_at_400_C": 12.1, "notes_on_the_results": {"doubts": ["An approximate top stands in for its transition state, so its rate is rough.", "Its top is a saddle that a separate search of ours found, and wasn't converged again here."]}}, "log10_rate_of_the_fastest_reaction_per_site_per_second": {"r²SCAN+rVV10": [3.3, 2.4, 1.7], "rev-vdW-DF2": [2.8, 2.0, 1.4], "optB88-vdW": [5.1, 3.2], "HSE06-D3(BJ)": [3.3, 2.3, 1.7], "ωB97M-V": [3.7, 2.6, 2.0]}}}, "inhibitor_layers": {"W₂N(001)": {"form": "a layer of SiC₅H₁₄N from SiMe₃(NMe₂), held by C–W and N–W bonds (SiMe₃(NMe₂) → SiC₅H₁₄N* + ½ H₂)", "molecules_in_the_cell": 3, "molecules_per_nm2": 2.0, "height_Å": 5.2, "bonds_to_the_face": {"C–W": {"for_each_molecule": 1.0, "mean_Å": 2.22}, "N–W": {"for_each_molecule": 1.0, "mean_Å": 2.37}}, "share_of_the_face_hidden_from_above": 0.82, "widest_opening_from_above_Å": 3.2, "widest_opening_with_one_missing_Å": 4.8, "energy_of_adding_the_first_eV": {"r²SCAN+rVV10": -2.16, "rev-vdW-DF2": -1.74, "optB88-vdW": -1.8, "spread": "0.42 eV (19%)"}, "loss_by_heat": {"equation": "C₅H₁₄NSi* → CH₂* + C₄H₁₂NSi*", "doubts": ["Only the scission of one of each molecule's Si–C bonds was searched. Its other bonds may part far sooner.", "Some of these results are doubtful; see the notes after them."], "top_eV": {"r²SCAN+rVV10": 1.33, "rev-vdW-DF2": 1.29, "optB88-vdW": 1.4, "spread": "0.11 eV (8%)"}, "reaction_energy_eV": {"r²SCAN+rVV10": 0.77, "rev-vdW-DF2": 0.75, "optB88-vdW": 0.79, "spread": "0.04 eV (5%)"}, "vibrations": "calculated and estimated", "log10_rate_of_crossing_its_top_per_molecule_per_second": {"r²SCAN+rVV10": [0.5, 3.4, 5.2], "rev-vdW-DF2": [0.9, 3.7, 5.4], "optB88-vdW": [-0.1, 2.9, 4.8], "spread": [1.0, 0.8, 0.6]}, "notes_on_the_results": {"doubts": ["By r²SCAN+rVV10 at 400 °C its product mostly falls back, so its rate of crossing is an upper limit on its decomposing by this path.", "Its saddle is DFT's version of a proposed path's top, and wasn't joined to the reactants and the product, so a higher one may lie on the way.", "In C₅H₁₄NSi* → CH₂* + C₄H₁₂NSi* nothing was followed to the gas. Its products were reached by no joined path, and may still lie far above their lowest places. So the molecule may decompose nearly as fast as it crosses that top."]}}}, "SiO₂": {"form": "a layer of SiC₃H₉ from SiMe₃(NMe₂), held by Si–O bonds, in place of some of the face's H (SiMe₃(NMe₂) + H* → SiC₃H₉* + C₂H₇N)", "molecules_in_the_cell": 4, "molecules_per_nm2": 2.8, "height_Å": 3.1, "bonds_to_the_face": {"Si–O": {"for_each_molecule": 1.0, "mean_Å": 1.67}}, "share_of_the_face_hidden_from_above": 0.79, "widest_opening_from_above_Å": 3.2, "widest_opening_with_one_missing_Å": 5.1, "face's_protons_left_in_the_cell": {"O–H": 2}, "energy_of_adding_the_first_eV": {"r²SCAN+rVV10": -1.06, "rev-vdW-DF2": -0.97, "optB88-vdW": -1.11, "HSE06-D3(BJ)": -1.12, "ωB97M-V": -1.06, "spread": "0.15 eV (14%)"}, "loss_by_heat": {"equation": "C₃H₉OSi* + H* → C₃H₁₀OSi", "doubts": ["Some of these results are doubtful; see the notes after them."], "top_eV": {"r²SCAN+rVV10": 1.49, "rev-vdW-DF2": 1.39, "optB88-vdW": 1.46, "HSE06-D3(BJ)": 1.59, "ωB97M-V": 1.52, "spread": "0.20 eV (13%)"}, "reaction_energy_with_the_by_product_in_the_gas_eV": {"r²SCAN+rVV10": 2.16, "rev-vdW-DF2": 1.95, "optB88-vdW": 2.21, "HSE06-D3(BJ)": 2.31, "ωB97M-V": 2.17, "spread": "0.36 eV (17%)"}, "vibrations": "calculated and estimated", "log10_rate_per_molecule_per_second": {"r²SCAN+rVV10": [-1.4, 2.0], "rev-vdW-DF2": [-0.4, 2.7, 4.7], "optB88-vdW": [-1.5, 2.2, 4.3], "HSE06-D3(BJ)": [-2.5, 1.3, 3.5], "ωB97M-V": [-1.7, 1.8, 3.9]}, "notes_on_the_results": {"doubts": ["Its top has no imaginary vibration among the atoms that were moved, so it's very flat, or needs more of the face to move.", "A path with a saddle 0.28 eV lower was passed over, for its poorer product or its other stages.", "The step C₃H₉OSi* + H* → C₃H₁₀OSi uses up a cell's 2 remaining acidic H, so by itself it can take at most 2 of its 4 molecules, and only thins the layer.", "The layer is crowded, in that its weakest molecule gains 0.4 eV less than a lone one in r²SCAN+rVV10. Any one molecule's loss can relieve that, so a fast loss may only thin the layer."]}}, "loss_by_H₂": {"equation": "C₃H₉Si* + H₂ → C₃H₁₀Si + H*", "doubts": ["Some of these results are doubtful; see the notes after them."], "top_eV": {"r²SCAN+rVV10": 2.46, "rev-vdW-DF2": 2.38, "optB88-vdW": 2.44, "HSE06-D3(BJ)": 2.45, "ωB97M-V": 2.59, "spread": "0.21 eV (9%)"}, "reaction_energy_with_the_by_product_in_the_gas_eV": {"rev-vdW-DF2": 1.13, "optB88-vdW": 1.4, "HSE06-D3(BJ)": 1.21, "ωB97M-V": 1.29}, "vibrations": "calculated", "log10_rate_per_molecule_per_second": {"rev-vdW-DF2": [-19.4, -14.2, -10.9], "optB88-vdW": [-20.0, -14.7, -11.3], "HSE06-D3(BJ)": [-14.7, -11.3], "ωB97M-V": [-21.4, -15.8, -12.2]}, "notes_on_the_results": {"doubts": ["The layer is crowded, in that its weakest molecule gains 0.4 eV less than a lone one in r²SCAN+rVV10. Any one molecule's loss can relieve that, so a fast loss may only thin the layer."]}}}}, "precursor_on_a_full_layer": {"SiO₂": {"note": "These take the layer as given, though r²SCAN+rVV10 doesn't show it to stay at 400 or 550 °C.", "cell": "1.45 nm², with 149 atoms in the slab and its layer, 1×1 k-points and a cutoff of 540 eV", "not_searched": ["The clean face's reaction MoCl₅ → MoCl₄* + Cl* wasn't searched here."], "whole_molecule": {"held_by": "no bond or hydrogen bond, going by distances", "shortest_distances_Å": {"its Cl to an inhibitor's H": 2.87}, "height_of_its_Mo_above_the_undisturbed_layer's_highest_heavy_atom_Å": 1.3, "bader_charge_of_the_bound_molecule_e": -0.01, "binding_energy_eV": {"r²SCAN+rVV10": -0.56, "rev-vdW-DF2": -0.51, "optB88-vdW": -0.76, "HSE06-D3(BJ)": -0.73, "spread": "0.25 eV (45%)"}, "vibrations": "estimated", "desorption": {"log10_rate_constant_per_second": {"r²SCAN+rVV10": [12.5, "at once", "at once"], "rev-vdW-DF2": [13.0, "at once", "at once"], "optB88-vdW": [10.6, 12.0, 12.8], "HSE06-D3(BJ)": [10.9, 12.2, 12.9], "spread": [2.4, null, null]}}}, "fastest_reaction_by_r²SCAN+rVV10_at_400_C": {"equation": "O–[C₃H₉Si]* + MoCl₅ → O–MoCl₄* + [C₃H₉Si]Cl, where the inhibitor's group is in square brackets", "sort": "an attack across the Si–O bond that anchors the inhibitor", "lengths_at_its_top_Å": {"Si–O, parting": 2.84, "Si–Cl, forming": 3.61, "Mo–O, forming": 1.97}, "barrier_eV": {"r²SCAN+rVV10": 1.67, "rev-vdW-DF2": 1.73, "optB88-vdW": 1.61, "HSE06-D3(BJ)": 1.74, "spread": "0.13 eV (8%)"}, "top_eV": {"r²SCAN+rVV10": 1.11, "rev-vdW-DF2": 1.22, "optB88-vdW": 0.86, "HSE06-D3(BJ)": 1.01, "spread": "0.36 eV (32%)"}, "reaction_energy_with_the_by_product_in_the_gas_eV": {"r²SCAN+rVV10": 0.11, "rev-vdW-DF2": 0.23, "optB88-vdW": 0.24, "HSE06-D3(BJ)": 0.0, "spread": "0.24 eV (218%)"}, "desorption_barrier_of_the_by_product_eV": {"r²SCAN+rVV10": 0.28, "rev-vdW-DF2": 0.19, "optB88-vdW": 0.57, "HSE06-D3(BJ)": 0.31, "spread": "0.38 eV (136%)"}, "vibrations": "estimated", "log10_prefactor_per_second_at_400_C": 12.2}, "other_reactions": [{"equation": "O–H* + MoCl₅ → O–MoCl₄* + HCl", "doubts": ["Some of these results are doubtful; see the notes after them."], "r²SCAN+rVV10": {"reaction_energy_with_the_by_product_in_the_gas_eV": 0.57}, "notes_on_the_results": {"doubts": ["Its saddle wasn't followed down to the reactants and the products."]}}]}}, "precursor_on_a_layer_with_one_molecule_missing": {"W₂N(001)": {"note": "These take the layer as given, though r²SCAN+rVV10 doesn't show it to stay at 250 or 400 or 550 °C.", "cell": "1.46 nm², with 138 atoms in the slab and its layer, 2×2 k-points and a cutoff of 510 eV", "not_searched": ["No further reaction was searched, since in the learned potential the precursor reacts freely with the face itself."], "whole_molecule": {"held_by": "bonding of its Cl to the face's W", "shortest_distances_Å": {"its Cl to the face's W": 2.46}, "height_of_its_Mo_above_the_undisturbed_layer's_highest_heavy_atom_Å": -1.1, "bader_charge_of_the_bound_molecule_e": -1.57, "binding_energy_eV": {"r²SCAN+rVV10": -5.59, "rev-vdW-DF2": -4.39, "optB88-vdW": -4.61, "spread": "1.20 eV (21%)"}, "vibrations": "estimated", "desorption": {"log10_prefactor_per_second_at_400_C": 19.6, "log10_rate_constant_per_second": {"r²SCAN+rVV10": [-33.5, -21.6, -14.1], "rev-vdW-DF2": [-22.0, -12.7, -6.8], "optB88-vdW": [-24.1, -14.3, -8.2], "spread": [11.5, 8.9, 7.3]}}}, "fastest_reaction_by_r²SCAN+rVV10_at_400_C": {"equation": "MoCl₅ → its products* (Mo–Cl parted)", "doubts": ["Some of these results are doubtful; see the notes after them."], "sort": "the reaction of a pose as DFT relaxed it", "reaction_energy_eV": {"r²SCAN+rVV10": -7.81, "rev-vdW-DF2": -6.68, "optB88-vdW": -6.7, "spread": "1.13 eV (14%)"}, "vibrations": "estimated", "notes_on_the_results": {"doubts": ["No barrier was found on the path to its product, so its rate is an upper limit.", "That nothing hinders its way from the gas is the learned potential's finding alone."]}}, "log10_rate_of_the_fastest_reaction_per_site_per_second": {"r²SCAN+rVV10": [4.0], "rev-vdW-DF2": [4.0], "optB88-vdW": [4.0]}}, "SiO₂": {"note": "These take the layer as given, though r²SCAN+rVV10 doesn't show it to stay at 400 or 550 °C.", "cell": "1.45 nm², with 137 atoms in the slab and its layer, 1×1 k-points and a cutoff of 540 eV", "not_searched": ["The clean face's reaction MoCl₅ → MoCl₄* + Cl* wasn't searched here."], "whole_molecule": {"held_by": "no bond or hydrogen bond, going by distances", "shortest_distances_Å": {"its Cl to the face's Si": 3.53}, "height_of_its_Mo_above_the_undisturbed_layer's_highest_heavy_atom_Å": 0.4, "bader_charge_of_the_bound_molecule_e": 0.0, "binding_energy_eV": {"r²SCAN+rVV10": -0.66, "rev-vdW-DF2": -0.58, "optB88-vdW": -0.86, "HSE06-D3(BJ)": -0.81, "spread": "0.28 eV (42%)"}, "vibrations": "estimated", "desorption": {"log10_prefactor_per_second_at_400_C": 16.5, "log10_rate_constant_per_second": {"r²SCAN+rVV10": [11.6, 12.7, "at once"], "rev-vdW-DF2": [12.4, "at once", "at once"], "optB88-vdW": [9.6, 11.2, 12.2], "HSE06-D3(BJ)": [10.1, 11.6, 12.5], "spread": [2.8, null, null]}}}, "fastest_reaction_by_r²SCAN+rVV10_at_400_C": {"equation": "O–H* + MoCl₅ → O–MoCl₄* + HCl", "sort": "exchange of its Cl with the face's O–H", "lengths_at_its_top_Å": {"O–H, parting": 1.31, "H–Cl, forming": 1.47, "Mo–O, forming": 1.99}, "barrier_eV": {"r²SCAN+rVV10": 0.84, "rev-vdW-DF2": 0.98, "optB88-vdW": 0.98, "HSE06-D3(BJ)": 1.0, "spread": "0.16 eV (19%)"}, "top_eV": {"r²SCAN+rVV10": 0.18, "rev-vdW-DF2": 0.41, "optB88-vdW": 0.12, "HSE06-D3(BJ)": 0.19, "spread": "0.29 eV (161%)"}, "reaction_energy_with_the_by_product_in_the_gas_eV": {"r²SCAN+rVV10": 0.12, "rev-vdW-DF2": 0.32, "optB88-vdW": 0.11, "HSE06-D3(BJ)": 0.03, "spread": "0.29 eV (242%)"}, "vibrations": "calculated and from the clean face and estimated", "log10_prefactor_per_second_at_400_C": 12.1, "notes_on_the_results": {"doubts": ["In DFT its products didn't keep the equation's bonds while they lay together on the surface, so only their energy apart is given."]}}, "log10_rate_of_the_fastest_reaction_per_site_per_second": {"r²SCAN+rVV10": [-2.1, -1.8, -1.5], "rev-vdW-DF2": [-4.3, -3.5, -3.0], "optB88-vdW": [-1.5, -1.3, -1.2], "HSE06-D3(BJ)": [-2.2, -1.9, -1.6], "spread": [2.8, 2.2, 1.8]}, "other_reactions": [{"equation": "O–[C₃H₉Si]* + MoCl₅ → O–MoCl₄* + [C₃H₉Si]Cl, where the inhibitor's group is in square brackets", "doubts": ["Some of these results are doubtful; see the notes after them."], "r²SCAN+rVV10": {"reaction_energy_with_the_by_product_in_the_gas_eV": -0.05}, "notes_on_the_results": {"doubts": ["Its saddle wasn't followed down to the reactants and the products."]}}]}}, "comparison": {"about": "These are calculated steps on ideal slabs, and no forecast of whether or where a film grows, even where the methods agree. A rule that we built on such steps called 22 of 50 published cases of selective deposition rightly (44%), where always saying “no selectivity” gets 25. What follows comes from the same states as the rates above. The precursor's uptake is how often an empty site gains it for at least a second. Where the bound molecule stays that long, every collision is assumed to count, less any that a calculated saddle before that state turns back. Otherwise it's the collisions times the chance of its likeliest reaction that leaves its central atom there. It has a range where a product can fall back or carry that atom off, or where the whole molecule, if it ignored its neighbours, would fill most sites but leaves within a second, as the further step that uses that state up takes a second or no time. Where r²SCAN+rVV10 has a by-product leave within that second, its calculated exit is the further step, and gives no range. By our own criterion the inhibitor stays where a lone molecule takes the layer's form within 100 s at 100 Pa, and then can't return to the gas within a second. A form that loses an H to a metal, or an acidic one to a bare metallic nitride's N or a metal's adsorbed O (whose hop to the metal is assumed), stays instead unless it's over 0.2 eV uphill in free energy, with that H adsorbed or gone as H₂ at 0.1 Pa, and always where we lack the H's energy. The layer is then taken to be complete, unless heat removes one of its molecules, or takes one over the top of a scission on a metal (other than a β hydrogen's), within a second, which may only thin it, and the precursor then has no rate. Nor has it where a form that wouldn't last crosses such a top, or loses one of two fragments other than H, sooner than it returns to the gas. Otherwise, where no form stays the surface is taken to be clean, though a few molecules may still break there, and where only another form does, whose layer wasn't calculated, the precursor has no rate. A layer is full by our own cut-off on what a further molecule gains, and a missing molecule's site is as it was before the inhibitor came. Further bonds, cross-links and reactions of a molecule's leftover ligands are left out, and only a few sorts of loss were searched. A form that has given off a by-product is assumed not to return, though on a hydroxylated oxide it might, by taking a neighbouring OH's proton.", "the_inhibitor's_fate": {"W₂N(001)": {"note": "These leave out a possible way of decomposing, which wasn't searched.", "r²SCAN+rVV10": ["thins or decomposes", "thins or decomposes", "thins or decomposes"], "rev-vdW-DF2": ["thins or decomposes", "thins or decomposes", "thins or decomposes"], "optB88-vdW": ["stays", "thins or decomposes", "thins or decomposes"]}, "SiO₂": {"r²SCAN+rVV10": ["stays", "is thinned by heat", "is thinned by heat"], "rev-vdW-DF2": ["stays", "is thinned by heat", "is thinned by heat"], "optB88-vdW": ["stays", "is thinned by heat", "is thinned by heat"], "HSE06-D3(BJ)": ["stays", "is thinned by heat", "is thinned by heat"], "ωB97M-V": ["stays", "is thinned by heat", "is thinned by heat"]}}, "log10_of_the_precursor's_uptake_on_W₂N(001)_over_that_on_SiO₂": {"without the inhibitor": {"r²SCAN+rVV10": [1.0, 1.8, 2.2], "rev-vdW-DF2": [2.0, 2.5, 2.8], "optB88-vdW": [0.0, 0.4, 1.0], "spread": [2.0, 2.1, 1.8]}}, "at_400_C": {"the inhibitor": "By r²SCAN+rVV10, on W₂N(001) the inhibitor thins or decomposes, and on SiO₂ it is thinned by heat. On W₂N(001) heat breaks up a better-held molecule of the layer in very roughly 10^-3 s (C₅H₁₄NSi* → CH₂* + C₄H₁₂NSi*, +0.8 eV), though its fragments may rejoin. What that leaves can differ from the calculated gap. On SiO₂ the inhibitor's own barrier is rough, as its top is no saddle. On SiO₂ heat removes a better-held molecule of the layer in very roughly 10^-2 s (C₃H₉OSi* + H* → C₃H₁₀OSi, +2.2 eV), but that uses up the acidic H, and so only thins it. What that leaves can differ from the calculated gap.", "without the inhibitor": "By r²SCAN+rVV10, on W₂N(001) the precursor binds by 8.2 eV and stays, and is assumed to be taken up at every collision, which is an upper limit, as any barrier on its way in is left out. On SiO₂ the precursor is taken up by reacting (O–H* + MoCl₅ → O–MoCl₄* + HCl), at about 10^2 s⁻¹. On SiO₂ that reaction may have an easier way than the one that is given, so the rate may be too low. Its calculated uptake is at least tenfold faster on W₂N(001) by r²SCAN+rVV10 and rev-vdW-DF2, but within tenfold on the two by optB88-vdW. It's over 1 s⁻¹ on both by all 3 methods."}}}